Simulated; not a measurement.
{"formula": "Ta6RhIr5", "space_group": "Immm", "property": "Bader charges", "method": {"name": "r²SCAN, with Bader's analysis of the density", "program": "our DFT code", "known_error": "In our tests on over 100 crystals, our DFT code's and VASP's mean charges of an element differed by 0.01 e in the median, and by about 0.3 e at most, in perchlorates, where our DFT code's match a calculation with all the electrons."}, "notes": ["Sites are numbered by element in the order of the structure's list, and are given only where an element's atoms differ by 0.05 e or more.", "A Bader charge is not an oxidation state: in a salt it's usually smaller, and in an alloy it also counts how the atoms share the space.", "Our own script averages the atoms' charges, and gives any maximum of the density on a bond between two like atoms of a non-metal or metalloid to those atoms.", "Electrons between the atoms, as in an electride, count as an atom's unless the density has a maximum there.", "The values leave out spin–orbit coupling."], "structure": {"cell": {"a": 4.056, "b": 7.679, "c": 12.169}, "sites": [["Ta", "4g", 0, 0.2497, 0], ["Ta", "8l", 0, 0.2501, 0.3332], ["Rh", "2b", 0, 0.5, 0.5], ["Ir", "2c", 0.5, 0.5, 0], ["Ir", "4i", 0, 0, 0.1657], ["Ir", "4j", 0.5, 0, 0.3332]], "relaxed_in": "r²SCAN", "starting_structure": "a calculated one from the Alexandria database"}, "values": {"mean_charges_e": {"Ta": 1.27, "Rh": -0.92, "Ir": -1.34}, "charges_of_unlike_sites_e": {"Ir1": -1.33, "Ir2": -1.39, "Ir3": -1.3}, "mean_basin_volumes_Å3": {"Ta": 13.0, "Rh": 16.7, "Ir": 19.0}}, "ground_state": {"method": "r²SCAN", "program": "our DFT code", "energy_above_hull_meV_per_atom": 12, "magnetic_order": "none"}, "run_times": {"this_property": ["Our DFT code, r²SCAN single point with Bader charges (12 atoms, 540 k-points): 16 s on 16 vCPUs (AMD EPYC)."]}}